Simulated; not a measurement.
{"formula": "Mn3Al", "space_group": "Pmmm", "property": "orbital make-up of the electronic states", "method": {"name": "r²SCAN, with Löwdin's projections of the states", "program": "our DFT code", "known_error": "In our tests on 61 crystals, our DFT code and VASP agreed within 0.05 eV on a centre and 1 point on a share nine times in ten, but another choice of orbitals often changes a share by 10 to 60% of itself, and typically moves a centre by 0.1 eV, or by 0.3 for an early metal's d and 0.7 for a metal's p."}, "notes": ["Our DFT code projects the states on free atoms' orbitals, made orthogonal by Löwdin's method, and our own script averages over energy, so counts and shares are approximate.", "A shell's centre is the mean energy of the middle 80% of its filled states, over all its element's atoms, and its marks are the means around their 10% and 90% points. Its count includes its share of the bonds, so a formally empty shell has one too.", "Energies are from the Fermi level, and states are counted down to −12 eV, or −17 for Al 3p. A shell may have gaps between its marks, so its centre is a mean and needn't be a level. Weight in a distant band can pull a mark far out, and the centre too.", "Densities of states are of both spins, and are converged to about 5%, except beside narrow peaks and in dips. Those at the Fermi level are averaged over about 0.1 eV, so beside a steep edge they take in its tail.", "The rest of the states lies in shells that aren't named, such as most elements' outer s, or in no orbital, as between the atoms. Most metals' empty p shells aren't projected on, so their neighbours' counts and shares take in part of that weight.", "The remaining notes are on the crystal's structure and ground state.", "r²SCAN can give a metal moments that are too large, or that the real one lacks, and can choose the wrong order.", "r²SCAN's large moments on Mn made several metals' volumes over 5% too large in our tests."], "caution": "The crystal's structure or ground state is in some doubt; see the notes after the results.", "values": {"filled_shells": {"Mn 3d": {"electrons_per_atom": 5.7, "centre_eV": -2.8, "lower_mark_eV": -4.3, "upper_mark_eV": -0.9}, "Al 3p": {"electrons_per_atom": 2.7, "centre_eV": -3.52, "lower_mark_eV": -6.9, "upper_mark_eV": -0.8}}, "states_at_the_fermi_level_per_eV_per_atom": 0.46, "mean_states_per_eV_per_atom_in_ranges_from_the_fermi_level": {"−1.5 to 0 eV": 0.76, "−0.3 to 0 eV": 0.53, "0 to 0.3 eV": 0.53, "0 to 1.5 eV": 0.8}, "shares_at_the_fermi_level_percent": {"Mn 3d": 76, "Al 3p": 10, "the rest": 14}, "states_at_the_fermi_level_per_eV_per_atom_of_its_element": {"Mn 3d": 0.47, "Al 3p": 0.19}}, "structure": {"cell": {"a": 3.004, "b": 3.228, "c": 5.736}, "sites": [["Mn", "1a", 0, 0, 0], ["Mn", "2t", 0.5, 0.5, 0.2425], ["Al", "1c", 0, 0, 0.5]], "relaxed_in": "r²SCAN", "starting_structure": "a calculated one from the Alexandria database"}, "ground_state": {"method": "r²SCAN", "program": "our DFT code", "energy_above_hull_meV_per_atom": 43, "magnetic_order": "antiferromagnetic"}, "notes_on_the_results": {"notes": ["Within 1.5 eV of the Fermi level the density of states, per eV and atom and averaged over about 0.1 eV, is highest (1.36) at +1.45 eV. Within 1.5 eV of the Fermi level it is lowest (0.46) at −0.05 eV.", "The remaining notes are on the crystal's structure and ground state.", "The crystal lies 43 meV per atom above another structure of this formula, one from our own calculations in space group I4/mmm.", "In its magnetic order, a distortion shifts atoms by up to 0.09 Å, which is averaged out in the structure that is given."]}, "run_times": {"this_property": ["Our DFT code, r²SCAN single point with density of states (8 atoms, 539 k-points, 3,380-point k-mesh for the density of states, spin-polarised): 95 s on 16 vCPUs (AMD EPYC)."]}}